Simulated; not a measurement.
{"formula": "ScAgIn", "space_group": "P-6m2", "property": "electric field gradients and quadrupole couplings", "method": {"name": "r²SCAN", "program": "dft", "known_error": "In our tests on 74 crystals, none a known magnet or with a U, 83 quadrupole couplings lay typically 10% from the measured ones, but small ones can be far off, and in four salts with nearly degenerate d orbitals Fe's Mössbauer splittings were mostly 1.6 to 3 times too large."}, "notes": ["The gradients are for atoms at rest. Vzz is the tensor's principal value of largest size. A coupling is the size of eQVzz/h, for the isotope's tabulated quadrupole moment Q (Stone, IAEA, INDC(NDS)-0833, 2021).", "Spin–orbit coupling is left out, which can move the gradients at and beside In. In our tests it moved some heavy elements' by next to nothing, and Bi's in Bi₂Se₃ by over half.", "The gradients are those of the magnetic state, whose order, uneven filling of the orbitals or slight distortion can give a site a gradient or an asymmetry that the structure's symmetry forbids. Where it makes a site's atoms differ, the largest is given. An NQR line leaves out the hyperfine field of that order, which would split it.", "The remaining notes are on the crystal's structure and ground state.", "r²SCAN can give a metal moments that are too large, or that the real one lacks, and can choose the wrong order."], "caution": "Some of these results are doubtful; see the notes after them.", "values": {"sites": {"Sc": {"Vzz_1e21_V_per_m2": -2.93, "asymmetry": 0.0, "isotope": "45Sc", "quadrupole_coupling_size_MHz": 15.6, "highest_NQR_line_MHz": 3.34}, "Ag": {"Vzz_1e21_V_per_m2": 11.7, "asymmetry": 0.0}, "In": {"Vzz_1e21_V_per_m2": 14.7, "asymmetry": 0.0, "Vzz_axis": "along c", "isotope": "115In", "quadrupole_coupling_size_MHz": 275, "highest_NQR_line_MHz": 45.8}}}, "structure": {"cell": {"a": 4.739, "c": 3.215}, "sites": [["Sc", "1a", 0, 0, 0], ["Ag", "1d", "1/3", "2/3", 0.5], ["In", "1f", "2/3", "1/3", 0.5]], "relaxed_in": "r²SCAN", "starting_structure": "a calculated one from the Alexandria database"}, "ground_state": {"method": "r²SCAN", "program": "dft", "energy_above_hull_meV_per_atom": 21, "magnetic_order": "ferromagnetic"}, "notes_on_the_results": {"notes": ["By Löwdin's projections, In's p orbital along the axis of Vzz holds 0.77 electrons, and the two across it 1.05 each on average. These counts move charge from anions to cations, so they compare only between sites with like neighbours, and to about 0.03 electron. In our tests such counts followed large changes of a gradient, but not always those of about 10%.", "At Sc and Ag, a coarser mesh of k-points may change the gradient by up to a quarter, or by 0.04 × 10²¹ V/m² where it is small.", "The remaining notes are on the crystal's structure and ground state.", "Another structure of this formula, one from OQMD in space group P-62m, lies 12 meV per atom below the crystal."]}, "run_times": {"this_property": ["r²SCAN single point with electric field gradients (3 atoms, 20,160 k-points, spin-polarised): 81 s on 16 vCPUs (AMD EPYC).", "r²SCAN single point with electric field gradients (3 atoms, 7,225 k-points, spin-polarised): 86 s on 4 vCPUs (AMD EPYC).", "r²SCAN single point (3 atoms, 4,116 k-points, spin-polarised): 63 s on 4 vCPUs (AMD EPYC).", "Together these used 32 vCPU-minutes."]}}